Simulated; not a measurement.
{"formula": "Y8NiZn2", "space_group": "C2/m", "property": "altermagnetism and spin splitting", "method": {"name": "r²SCAN", "program": "dft", "known_error": "Its classing of a given order agreed with a second analysis for all 137 antiferromagnets in our tests, so it is as sure as the calculated order and structure."}, "notes": ["The remaining notes are on the crystal's structure and ground state.", "r²SCAN can give a metal moments that are too large, or that the real one lacks, and can choose the wrong order."], "structure": {"cell": {"a": 17.726, "b": 5.118, "c": 6.736, "beta": 106.8}, "sites": [["Y", "4i", 0.0886, 0, 0.4396], ["Y", "4i", 0.1612, 0, 0.9718], ["Y", "4i", 0.2991, 0, 0.6775], ["Y", "4i", 0.4718, 0, 0.2085], ["Ni", "2a", 0, 0, 0], ["Zn", "4i", 0.3152, 0, 0.2713]], "relaxed_in": "r²SCAN", "starting_structure": "a calculated one from the Alexandria database"}, "values": {"is_altermagnet": false, "largest_spin_moment_within_a_sphere_μB": 0.6}, "ground_state": {"method": "r²SCAN", "program": "dft", "energy_above_hull_meV_per_atom": 61, "magnetic_order": "antiferromagnetic"}, "notes_on_the_results": {"notes": ["In the calculated order, spins are parallel out to 8.46 Å, and opposed in all of the Ni–Ni pairs at 9.23 Å and in all at 9.80 Å. The real crystal's pattern can be another.", "It isn't an altermagnet, since a translation takes one spin's atoms to the other's, which makes the two spins' bands the same at every k-point. None of the orders that were searched is one."]}}